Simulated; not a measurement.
{"formula": "SrNi2Al9", "space_group": "P6/mmm", "property": "surface energy and work function", "of": {"face": "(1 0 -1 0)", "terminations": ["SrAl, with 2 Al at 1.45 Å beneath it as cut", "2 Al, with Ni at 0.82 Å beneath it as cut"]}, "method": {"name": "r²SCAN on a slab", "program": "dft", "known_error": "In our r²SCAN tests, work functions were 0.2 eV too low on average and up to 0.7 (37 faces of 16 crystals), and five elements' mean surface energies within 21% of measurement; compounds' are untested."}, "notes": ["The slab has no spin, so any moment that Ni would take up at the face is left out.", "The surface stress is rough: in our test on one face of a metal, it went from 0.8 to 1.9 N/m with the mesh and the thickness.", "The cut breaks 19.5 Al–Al (2.82 to 2.90 Å), 19.5 Sr–Al (3.50 Å) and 3.2 Ni–Al (2.27 Å) bonds per nm², for the two new faces together.", "The slab's two sides differ, so its energy and stress are their means, and any pair of numbers is in the order of the terminations.", "The slab is bare and stoichiometric. A learned potential (PET-OMat) chose its cut and starting positions, from which r²SCAN relaxed it, with its middle held. A reconstruction may have been missed, and no other thickness was tried."], "values": {"mean_surface_energy_J_per_m2": 1.11, "work_function_eV": [3.58, 3.96], "mean_tensile_surface_stress_averaged_over_directions_N_per_m": 1.1, "outer_atoms_move_out_from_slab_middle_A": [{"Sr": -0.29, "Al": 0.22}, {"Al": -0.17}]}, "structure": {"cell": {"a": 7.873, "c": 3.911}, "sites": [["Sr", "1a", 0, 0, 0], ["Ni", "2c", "1/3", "2/3", 0], ["Al", "3f", 0.5, 0, 0], ["Al", "6m", 0.2128, 0.4256, 0.5]], "relaxed_in": "r²SCAN", "starting_structure": "a calculated one from the Materials Project", "slab": {"atoms": 24, "thickness_A": 13.6, "surface_cell": {"a": 3.91, "b": 7.87, "gamma": 90.0}}}, "ground_state": {"method": "r²SCAN", "program": "dft", "energy_above_hull_meV_per_atom": 0, "magnetic_order": "none"}, "notes_on_the_results": {"notes": ["Another cut of this face gives 1.08 J/m²."]}, "run_times": {"this_property": ["The learned potential PET-OMat, first guess at the structure, which DFT may not use (12 atoms): 8 s on 4 vCPUs (AMD EPYC).", "The learned potential PET-OMat, screening and relaxations of candidate slabs, 3 runs (at most 112 atoms): from 57 s (1 face) to 3.0 min (9 faces) on 16 vCPUs, summing to 5.1 min.", "r²SCAN relaxation in a fixed cell, 5 runs (cell with vacuum): from 32 s (24 atoms, 50 k-points, 5 steps) to 62 s (36 atoms, 30 k-points, 5 steps) on 16 vCPUs (AMD EPYC), summing to 3.8 min.", "r²SCAN single point, 8 runs: from 19 s (12 atoms, 980 k-points) to 60 s (36 atoms, 56 k-points, cell with vacuum) on 16 vCPUs (AMD EPYC), summing to 4.8 min.", "r²SCAN single point (12 atoms, 952 k-points): 42 s on 4 vCPUs (AMD EPYC).", "Together these used 3.7 vCPU-hours.", "These runs were for 5 cuts of its faces together."]}}